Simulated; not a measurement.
{"material": "Mo3Al", "structure_type": "A15", "space_group": "Pm-3n (223)", "method": "Plane-wave PAW DFT, on a perfect, fully ordered crystal. r²SCAN, PBEsol and RPBE each relaxed it at 0 K within its space group, and searched its primitive cell for a lower electronic or magnetic state. Each keeps its own lattice. The main method is r²SCAN, whose lattice and moments any further method takes, with no such search. Spin–orbit coupling is left out unless it's named. The linearised Boltzmann equation was solved with harmonic phonons and their couplings from density-functional perturbation theory. It leaves out thermal expansion, anharmonicity, defects, and scattering by other electrons or by spins. A mean resistivity is that of the mean conductivity. A mean free path is the Fermi surface's ρλ over the resistivity, unless it's weighted by the current.", "lab_check": "This method missed its lab check. At room temperature the main method differed from the measured phonon-limited resistivities of 10 compounds by a factor of 1.6 on average (7 too low). Studies of one compound can differ by 70%. It differed from 16 less certain values, most of which include defects' resistance, by a factor of 1.9 on average (15 too low).", "conventional_cell_by_method": {"r²SCAN": {"a_A": 4.9461}, "PBEsol": {"a_A": 4.9201}, "RPBE": {"a_A": 4.9913}}, "primitive_cell_in_r²SCAN": {"vectors_A": [[4.9461, 0.0, 0.0], [0.0, 4.9461, 0.0], [0.0, 0.0, 4.9461]], "fractional_sites": [["Al", 0.0, 0.0, 0.0], ["Al", 0.5, 0.5, 0.5], ["Mo", 0.25, 0.0, 0.5], ["Mo", 0.75, 0.0, 0.5], ["Mo", 0.0, 0.5, 0.25], ["Mo", 0.0, 0.5, 0.75], ["Mo", 0.5, 0.75, 0.0], ["Mo", 0.5, 0.25, 0.0]]}, "by_method": {"r²SCAN": {"resistivity_uohm_cm": {"295 K": 21.2, "373 K": 28.0, "673 K": 53.4}, "at_295_K": {"mean_free_path_nm": 6.77, "current_weighted_mean_free_path_nm": 7.29}, "on_the_0_K_Fermi_surface": {"electron_phonon_coupling": 0.332, "transport_coupling": 0.341, "log_mean_phonon_meV": 24.7, "squared_plasma_energy_eV2": 17.6}}, "PBEsol": {"resistivity_uohm_cm": {"295 K": 19.0, "373 K": 25.0, "673 K": 48.0}, "at_295_K": {"mean_free_path_nm": 7.69, "current_weighted_mean_free_path_nm": 8.2}, "on_the_0_K_Fermi_surface": {"electron_phonon_coupling": 0.291, "transport_coupling": 0.298, "log_mean_phonon_meV": 24.8, "squared_plasma_energy_eV2": 17.2}}, "RPBE": {"resistivity_uohm_cm": {"295 K": 23.2, "373 K": 30.5, "673 K": 57.6}, "at_295_K": {"mean_free_path_nm": 6.29, "current_weighted_mean_free_path_nm": 6.77}, "on_the_0_K_Fermi_surface": {"electron_phonon_coupling": 0.326, "transport_coupling": 0.335, "log_mean_phonon_meV": 23.4, "squared_plasma_energy_eV2": 16.0}}, "r²SCAN with spin–orbit coupling": {"resistivity_uohm_cm": {"295 K": 21.7, "373 K": 28.6, "673 K": 54.2}, "at_295_K": {"mean_free_path_nm": 6.67, "current_weighted_mean_free_path_nm": 7.19}, "on_the_0_K_Fermi_surface": {"electron_phonon_coupling": 0.333, "transport_coupling": 0.343, "log_mean_phonon_meV": 24.6, "squared_plasma_energy_eV2": 17.4}}}, "mean_resistivity_at_295_K": {"range_across_methods_as_percent_of_their_mean": 20.0, "over_copper's_in_the_same_functional": {"r²SCAN": 12.8, "PBEsol": 11.7, "RPBE": 12.4, "r²SCAN with spin–orbit coupling": 13.1}}, "convergence_in_r²SCAN_at_295_K": {"meshes": {"electrons": [12, 12, 12], "phonons": [3, 3, 3], "scattering": [12, 12, 12]}, "compared_with": "only a scattering mesh of half the divisions", "largest_change_of_the_resistivity_along_an_axis_percent": -0.1}, "run_times": ["r²SCAN relaxation of the crystal, with a search for lower electronic states, in the DFT code (8 atoms): 35 s on 16 vCPUs (AMD EPYC).", "PBEsol relaxation of the crystal, with a search for lower electronic states, in the DFT code (8 atoms): 16 s on 32 vCPUs (AMD EPYC).", "RPBE relaxation of the crystal, with a search for lower electronic states, in the DFT code (8 atoms): 16 s on 32 vCPUs (AMD EPYC).", "r²SCAN phonons and phonon-limited resistivity, in the DFT code, 2 runs (8 atoms): 449 to 669 s each on 32 vCPUs (AMD EPYC).", "PBEsol phonons and phonon-limited resistivity, in the DFT code, 2 runs (8 atoms): 300 to 318 s each on 32 vCPUs (AMD EPYC).", "RPBE phonons and phonon-limited resistivity, in the DFT code, 2 runs (8 atoms): 334 to 378 s each on 32 vCPUs (AMD EPYC).", "r²SCAN with spin–orbit coupling phonons and phonon-limited resistivity, in the DFT code, 2 runs (8 atoms): 2,106 to 2,903 s each on 32 vCPUs (AMD EPYC)."]}